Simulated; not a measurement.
{"formula": "CrPd14Ga", "space_group": "P4/mmm", "property": "electric field gradients and quadrupole couplings", "method": {"name": "r²SCAN", "program": "our DFT code", "known_error": "In our tests on 74 crystals, none a known magnet or with a U, 83 quadrupole couplings lay typically 10% from the measured ones, but small ones can be far off, and in four salts with nearly degenerate d orbitals Fe's Mössbauer splittings were mostly 1.6 to 3 times too large."}, "notes": ["The gradients are for atoms at rest. Vzz is the tensor's principal value of largest size. A coupling is the size of eQVzz/h, for the isotope's tabulated quadrupole moment Q (Stone, IAEA, INDC(NDS)-0833, 2021). A site's number counts its element's sites in the structure's order.", "The gradients are those of the magnetic state, whose order, uneven filling of the orbitals or slight distortion can give a site a gradient or an asymmetry that the structure's symmetry forbids. Where it makes a site's atoms differ, the largest is given. An NQR line leaves out the hyperfine field of that order, which would split it.", "The remaining notes are on the crystal's structure and ground state.", "r²SCAN puts the magnetic metals Cr, Fe and Co too low in energy beside many of their compounds, so one that has been made can seem unstable, most of all where that element is among its competing phases.", "r²SCAN can give a metal moments that are too large, or that the real one lacks, and can choose the wrong order."], "caution": "Some of these results are doubtful; see the notes after them.", "values": {"sites": {"Cr": {"Vzz_1e21_V_per_m2": 1.05, "asymmetry": 0.0, "isotope": "53Cr", "quadrupole_coupling_size_MHz": 3.79, "highest_NQR_line_MHz": 1.9}, "Pd1": {"Vzz_1e21_V_per_m2": -2.22, "asymmetry": 0.0, "isotope": "105Pd", "quadrupole_coupling_size_MHz": 35.3, "highest_NQR_line_MHz": 10.6}, "Pd2": {"Vzz_1e21_V_per_m2": -3.71, "asymmetry": 0.0, "isotope": "105Pd", "quadrupole_coupling_size_MHz": 59.2, "highest_NQR_line_MHz": 17.8}, "Pd3": {"Vzz_1e21_V_per_m2": 0.82, "asymmetry": 0.52, "isotope": "105Pd", "quadrupole_coupling_size_MHz": 13.1, "highest_NQR_line_MHz": 3.74}, "Pd4": {"Vzz_1e21_V_per_m2": -2.67, "asymmetry": 0.41, "isotope": "105Pd", "quadrupole_coupling_size_MHz": 42.6, "highest_NQR_line_MHz": 12.4}, "Pd5": {"Vzz_1e21_V_per_m2": 1.38, "asymmetry": 0.56, "isotope": "105Pd", "quadrupole_coupling_size_MHz": 22.0, "highest_NQR_line_MHz": 6.27}, "Ga": {"Vzz_1e21_V_per_m2": -1.05, "asymmetry": 0.0, "Vzz_axis": "along c", "isotope": "69Ga", "quadrupole_coupling_size_MHz": 4.34, "highest_NQR_line_MHz": 2.17}}}, "structure": {"cell": {"a": 5.525, "c": 7.752}, "sites": [["Cr", "1a", 0, 0, 0], ["Pd", "1b", 0, 0, 0.5], ["Pd", "1d", 0.5, 0.5, 0.5], ["Pd", "2e", 0, 0.5, 0.5], ["Pd", "2f", 0, 0.5, 0], ["Pd", "8r", 0.2504, 0.2504, 0.2439], ["Ga", "1c", 0.5, 0.5, 0]], "relaxed_in": "r²SCAN", "starting_structure": "a calculated one from the Alexandria database"}, "ground_state": {"method": "r²SCAN", "program": "our DFT code", "energy_above_hull_meV_per_atom": 16, "magnetic_order": "ferromagnetic"}, "notes_on_the_results": {"notes": ["By Löwdin's projections, Ga's p orbital along the axis of Vzz holds 0.73 electrons, and the two across it 0.72 each on average. These counts move charge from anions to cations, so they compare only between sites with like neighbours, and to about 0.03 electron. In our tests an imbalance of under 0.2 electron followed the gradient poorly.", "The gradient at Pd1, Pd2, Pd3, Pd4 and Pd5 is what is left of large parts that cancel. In our repeats of gradients over 0.3 × 10²¹ V/m² that passed our other checks, our DFT code's and VASP's sizes differed by over a quarter at 3 of 36 sites of Pd and 12 of 55 of Pt.", "At Cr, Pd1, Pd2, Pd3, Pd4 and Pd5, a coarser mesh of k-points may change the gradient by up to a quarter, or by 0.04 × 10²¹ V/m² where it is small."]}, "run_times": {"this_property": ["Our DFT code, r²SCAN single point with electric field gradients, 2 runs (16 atoms, spin-polarised): 53 s (768 k-points) and 71 s (392 k-points) on 16 vCPUs.", "Our DFT code, r²SCAN single point (16 atoms, 1,536 k-points, spin-polarised): 5.0 min on 16 vCPUs (Intel Xeon).", "Together these used 1.9 vCPU-hours."]}}